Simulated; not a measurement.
{"formula": "Y2MnFeGe2C", "space_group": "Cm", "property": "magnetic moments under pressure", "method": {"name": "r²SCAN, from cells of slightly less and more volume with the shape and atoms relaxed, at 0 K", "program": "dft", "known_error": "In our tests of r²SCAN on three strongly magnetic metals, the net moment's fall with pressure was within 12% of the measured one in two of them, but three times too small in YFe₂, and in 29 crystals whose d ln m/d ln V was 1 or more, another meta-GGA found no magnetic order in half, and typically differed by a factor of two in the rest."}, "notes": ["The remaining notes are on the crystal's structure and ground state.", "r²SCAN puts the magnetic metals Cr, Fe and Co too low in energy beside many of their compounds, so one that has been made can seem unstable, most of all where that element is among its competing phases.", "r²SCAN can give a metal moments that are too large, or that the real one lacks, and can choose the wrong order."], "caution": "The crystal's structure or ground state is in some doubt; see the notes after the results.", "structure": {"cell": {"a": 10.893, "b": 3.963, "c": 6.926, "beta": 127.74}, "sites": [["Y", "2a", 0, 0, 0], ["Y", "2a", 0.121, 0, 0.5745], ["Mn", "2a", 0.3629, 0, 0.1981], ["Fe", "2a", 0.7578, 0, 0.3731], ["Ge", "2a", 0.4024, 0, 0.5905], ["Ge", "2a", 0.7086, 0, 0.974], ["C", "2a", 0.5643, 0, 0.2903]], "relaxed_in": "r²SCAN", "starting_structure": "a calculated one from the Open Quantum Materials Database"}, "values": {"log_moment_slope_with_log_volume": 1.57, "hydrostatic_bulk_modulus_GPa": 96.3}, "ground_state": {"method": "r²SCAN", "program": "dft", "energy_above_hull_meV_per_atom": 15, "magnetic_order": "ferrimagnetic", "kind_of_order_is_decided_in_this_method": false}, "notes_on_the_results": {"notes": ["With 2% less and more volume (steps of 0.02 in ln V), and the shape and atoms relaxed, in the same magnetic order, the pressure changes by +2.01 and −1.84 GPa, which is a bulk modulus of 96.3 GPa. Each 1% of volume changes a by 0.37%, b by 0.20% and c by 0.37%, and the angles too.", "The integral of the spin density's size, which is 0.88 μB per atom, changes by −3.24% when squeezed and by +3.03% when stretched, so d ln m/d ln V is 1.57. The net moment changes by −0.015 and +0.018 μB per formula unit.", "The remaining notes are on the crystal's structure and ground state.", "The magnetic order is undecided, since the lowest states are too close to rank with confidence."]}, "run_times": {"this_property": ["r²SCAN relaxation in a fixed cell, 9 runs (7 atoms, 756 k-points, spin-polarised): from 42 s (2 steps) to 74 s (4 steps) on 16 vCPUs (AMD EPYC), summing to 7.9 min."]}}